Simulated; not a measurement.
{"formula": "MoGeSi", "space_group": "P4/nmm", "property": "optical response and colour of a metal", "method": {"name": "r²SCAN", "program": "dft", "known_error": "In our tests on 21 metals, its reflectance near 633 nm missed the measured one by 4 percentage points in the median, but by 19 to 28 in copper, TiN and AuAl₂, and in an earlier test by 38 in VN."}, "notes": ["The spectrum is that of independent particles, without local fields or spin–orbit coupling. The free electrons' damping isn't calculated, but taken as 0.1 eV. The transitions between bands are smeared by 0.1 eV, and their lifetimes, which would smooth peaks and dips, are left out.", "A reflectance is a flat surface's at normal incidence, and the colour is that of its mirror reflection in daylight. They and ε are means over polarisations. The film is free-standing and has that mean ε, and the sunlight is AM1.5G. The sphere is far smaller than the wavelength, and a value for a range is a mean over photon energy.", "The lowest plasmon is taken as the first energy at which ε₁ rises through zero with an ε₂ under 2, or under 5 if that zero is sharp. The strongest peak of energy loss can lie far higher. Over 8 eV ε₁ often grazes zero, so the plasmon can be many eV wide, and another zero could have counted. Its energy hasn't been tested against measurement."], "values": {"unscreened_plasma_energy_of_free_electrons_eV": 2.53, "least_unscreened_plasma_energy_over_polarisations_eV": 2.33, "polarisation_of_plasmon_and_onset": "along c", "lowest_plasmon_eV": 20.86, "interband_onset_eV": null, "reflectance_percent": {"450 nm": 51, "550 nm": 48, "633 nm": 45, "650 nm": 45}, "permittivity_at_633_nm": {"ε1": 23, "ε2": 11}, "interband_ε2": {"0.5 eV": 5.7, "0.75 eV": 6.2, "1 eV": 7.2, "1.25 eV": 9.6, "1.5 eV": 9.0, "2 eV": 11, "3 eV": 28, "5 eV": 18}, "colour_CIELAB": {"L*": 74, "a*": 0, "b*": -4, "C*": 4}, "sunlight_absorbed_by_an_opaque_piece_percent": 55, "daylight_through_a_10_nm_film_percent": 22, "width_of_hyperbolic_range_eV": 0.0, "absorption_of_a_small_sphere_in_water_um2_per_um3": {"400 to 700 nm": 4.3, "700 to 1350 nm": 2.2}, "mean_interband_ε2_from_800_to_2500_nm": 7.8}, "structure": {"origin_choice": 2, "cell": {"a": 3.421, "c": 7.686}, "sites": [["Mo", "2c", 0.25, 0.25, 0.2456], ["Ge", "2c", 0.25, 0.25, 0.6038], ["Si", "2a", 0.75, 0.25, 0]], "relaxed_in": "r²SCAN", "starting_structure": "a calculated one from the Alexandria database"}, "ground_state": {"method": "r²SCAN", "program": "dft", "energy_above_hull_meV_per_atom": 0, "magnetic_order": "none"}, "notes_on_the_results": {"notes": ["The free electrons' plasma energy is 2.53 eV (2.3 across c and 2.9 along c). The plasmon is given for light polarised along c, where the crystal conducts best. That polarisation's ε₁ first rises through zero at 0.53 eV, but with an ε₂ of 7.5 that is too damped to count as a plasmon. The lowest zero that is sharp, or has little loss, is the plasmon at 20.86 eV.", "Up to 8 eV, the mean ε₂ of the transitions between bands has local peaks of 30 at 3.2 eV and 20 at 6.4 eV. For light polarised along c, the ε₂ of the transitions between bands is already over 1 at 0.3 eV, the lowest energy that is looked at, so no onset is given. A clear window, in which it stays under 1 just above the plasmon, is looked for only where the plasmon lies under 5 eV.", "At 633 nm, depending on the polarisation, it reflects 42% across c and 51% along c, a contrast of 10 points by the unrounded values.", "Between 0.5 and 5 eV, a small sphere of it in water absorbs with its most prominent peak at 0.51 eV, where its cross-section for each volume is 4.0 μm² per μm³ and ε is −2.8 + 8.1i for the polarisation that absorbs most. By 5 eV that cross-section has risen further, to 27. The sphere's plasmon needs ε₁ near −3.5 and a small ε₂.", "From 3.28 eV to 4.54 eV, ε₁ is negative for one polarisation and positive for another, and that is the widest of several such stretches. But to count as hyperbolic it has to be larger in size than ε₂ in both, and no such range is 0.05 eV wide. Within that stretch it comes nearest at 3.83 eV, where ε is 7.2 + 18i across c and −6.7 + 17i along c."]}, "run_times": {"this_property": ["r²SCAN single point with independent-particle optics (6 atoms, 648 k-points, 38 empty bands): 17 min on 4 vCPUs (Intel Xeon Platinum 8259CL)."]}}